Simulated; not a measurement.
{"property": "migration barrier of a dopant or an impurity", "host": "SrTiO3", "host_structure": "tetragonal", "guest": "N", "defect": "interstitial N", "charge": 3, "unpaired_electrons": 0, "choice_of_charge": "A rough first look in r²SCAN tried the charges +3, +1, −1 and −3, and set aside −3, for which it had no lowest form that held its carriers. This one was taken as the lowest of the rest over part of the gap. It needn't be the stable one at a given Fermi level.", "definition": "The highest point of the lowest path that was found on which the guest can travel without end in at least one direction, counted from the defect's lowest form (a form is a relaxed local minimum), at a fixed charge and spin. As for diffusion in equilibrium, the path needn't pass through that form, though a guest that starts there has to get out of it first. The guest may take a host atom's site while that atom stays beside it (within 3.3 Å for the lowest form, unless the path has a lower one, and about 4.7 Å on the way, or 0.3 Å more in the larger cell). It leaves out the energy to form the defect, and any trapping at others.", "method": "Plane-wave PAW DFT in our DFT code, on the host's r²SCAN lattice, with the supercell fixed and all atoms free. Forms were relaxed from many starts and joined by climbing-image elastic bands, in r²SCAN at 420 eV, in 80 sites with one mean-value k-point. The search then went on from its low forms and hops in 270 sites with one mean-value k-point. In all it took 133 relaxations and 154 bands in r²SCAN. r²SCAN's barrier is from single points on the deciding structures, at 520 eV with 2×2×2 k-points. HSE06's adds to each of those the change from r²SCAN to HSE06 in the 80-site cell, where both relaxed the forms and the bands. HSE06 had no search of its own. The barrier has no spin polarisation. Single points at 420 eV, with the searches' k-points, then tested the lowest form and the highest saddle against r²SCAN's triplet and, if that lay under 2.5 eV above, against a start with opposite spins. Warnings about magnetism can come from those. A charged cell has a uniform background, and no correction, which would nearly cancel in a barrier. There is no zero-point, thermal, spin–orbit or added dispersion term.", "known_errors": "Against measured barriers of interstitials, r²SCAN missed 13 in covalent semiconductors, mostly silicon, by 0.11 eV on average (at worst 0.75 too low); 5 of H, Li and He in TiO₂, SnO₂ and In₂O₃ by 0.42 eV on average (at worst 1.15 too low); and 10 loosely measured ones, most in nitrides, by 0.43 eV on average (at worst 1.15 too low). HSE06 did about as well. None was of a halogen or in HfO₂, ZrO₂ or Al₂O₃, and a measured barrier can include trapping or be along a harder direction. The search can miss a lower form or path. A second one, with other random starts and twice the effort, moved 3 of 97 barriers by over 0.1 eV. VASP, on the same structures, came within 0.02 eV of 18 r²SCAN barriers of closed-shell defects in hosts with a gap, on average, and 0.11 at worst.", "migration_barrier_eV": {"r2SCAN": 0.32, "HSE06": 0.56}, "r2SCAN_barrier_is_for_travel": "within the (0 0 1) plane", "directions": {"about": "These are r²SCAN's as relaxed, and those by extent count from form A. Directions and planes are in the conventional cell, and stand for their equivalents, which together may span more dimensions than one path does. All but the lowest had a lighter search, and so are upper bounds.", "r2SCAN_barriers_by_extent_of_travel_eV": {"within the (0 0 1) plane": 0.31, "in all three dimensions": 0.35}}, "path": {"about": "Structures and energies here are r²SCAN's as relaxed, before the final single points, and energies count from form A. A letter stands for all of a form's copies by symmetry, and a hop may be taken either way. Up to five of the lowest forms are listed, with those on the path. Other atoms than those named may lie well off their sites.", "forms": {"A": {"r2SCAN_energy_eV": 0.0, "is": "N between the sites. Nearest to the guest are 3 O at 1.41 to 1.47 Å."}, "B": {"r2SCAN_energy_eV": 0.01, "is": "N between the sites. Nearest to the guest are 2 O at 1.27 Å."}, "C": {"r2SCAN_energy_eV": 0.04, "is": "N between the sites. Nearest to the guest are 3 O at 1.41 to 1.47 Å."}, "D": {"r2SCAN_energy_eV": 0.04, "is": "N between the sites. Nearest to the guest are 3 O at 1.41 to 1.47 Å."}, "E": {"r2SCAN_energy_eV": 0.04, "is": "N between the sites. Nearest to the guest are 2 O at 1.27 Å."}}, "hops": [{"hop": 1, "between": ["A", "B"], "largest_moves": "N by 1.3 Å", "r2SCAN_energies_along_it_eV": [0.0, 0.07, 0.17, 0.31, 0.11, 0.07, 0.03, 0.02], "is_the_highest": true}, {"hop": 2, "between": ["B", "A"], "largest_moves": "N by 0.8 Å and O by 0.6 Å", "r2SCAN_energies_along_it_eV": [0.02, 0.16, 0.15, 0.11, 0.0]}, {"hop": 3, "between": ["A", "D"], "largest_moves": "N by 1.0 Å, O by 0.8 Å and O by 0.8 Å", "r2SCAN_energies_along_it_eV": [0.0, 0.05, 0.13, 0.07, 0.02]}, {"hop": 4, "between": ["E", "D"], "largest_moves": "O by 0.8 Å and N by 0.7 Å", "r2SCAN_energies_along_it_eV": [0.04, 0.06, 0.07, 0.13, 0.04]}, {"hop": 5, "between": ["C", "E"], "largest_moves": "N by 0.8 Å and O by 0.6 Å", "r2SCAN_energies_along_it_eV": [0.04, 0.13, 0.11, 0.04, 0.04]}, {"hop": 6, "between": ["C", "A"], "largest_moves": "N by 0.9 Å, O by 0.8 Å and O by 0.8 Å", "r2SCAN_energies_along_it_eV": [0.04, 0.05, 0.08, 0.11, 0.07, 0.02, 0.0]}], "a_sequence_of_hops_that_repeats": [1, 2, 3, 4, 5, 6], "at_the_highest_saddle": "Nearest to the guest are 2 O at 1.34 Å and 1 O at 1.77 Å."}, "r2SCAN_as_relaxed_by_sites_in_the_supercell_eV": {"80": 0.26, "270": 0.31, "80, for the larger cell's form and saddle": 0.24}, "structures": {"about": "The cells are the host's r²SCAN ones. The atoms are those within 4.5 Å of the guest, in Å from it, as r²SCAN relaxed them. The saddle needn't lie beside the lowest form.", "space_group": "I4/mcm (140)", "conventional_cell_ang": [[5.518, 0.0, 0.0], [0.0, 5.518, 0.0], [0.0, 0.0, 7.827]], "supercell_ang": [[-16.554, 0.0, 0.0], [0.0, 16.554, 0.0], [8.277, -8.277, -11.741]], "lowest_form": ["N 0.00 0.00 0.00", "O 0.27 1.13 -0.79", "O 0.29 -1.14 -0.79", "O 1.07 0.01 1.01", "Ti 2.10 0.01 -0.75", "Sr -1.36 0.00 1.89", "Sr -1.24 0.00 -2.60", "O -2.49 -1.38 -0.52", "O -2.51 1.41 -0.52", "Ti -1.20 -2.82 -0.44", "Ti -1.20 2.82 -0.44", "O -0.99 -2.61 1.42", "O -0.99 2.61 1.41", "O 2.11 0.01 -2.55", "O 3.08 1.42 -0.31", "O 3.12 -1.38 -0.31", "Sr 1.63 2.80 1.49", "Sr 1.64 -2.80 1.49", "O 0.27 -1.35 3.52", "O 0.28 1.37 3.52", "Ti -3.84 -0.01 -0.44", "O -1.19 -2.78 -2.48", "O -1.18 2.80 -2.48", "Ti 1.65 0.00 3.58", "O 0.36 4.00 -0.56", "O 0.33 -4.00 -0.56", "Sr 1.68 2.82 -2.53", "Sr 1.68 -2.83 -2.53", "O -3.90 0.01 1.46"], "highest_saddle": ["N 0.00 0.00 0.00", "O 0.34 1.20 0.50", "O 0.79 -0.94 0.55", "O -1.59 -0.59 0.50", "Sr -0.76 0.52 -2.13", "Ti 2.41 0.51 0.32", "Ti -0.72 -2.49 0.30", "O 2.07 0.45 -1.54", "Sr -0.72 0.47 2.61", "O -0.65 -2.21 -1.57", "O -2.25 2.06 0.34", "O 2.25 0.53 2.31", "O -0.68 -2.41 2.32", "Ti -0.73 3.33 0.29", "Ti -3.39 0.58 0.28", "O -0.63 3.12 -1.60", "Sr 2.14 -2.31 -1.69", "O -3.33 0.42 -1.61", "O 3.65 -0.78 0.34", "O 0.70 -0.89 -3.64", "O 0.60 -3.76 0.31", "O 3.30 2.06 0.30", "O -0.64 3.14 2.29", "Sr 2.18 -2.34 2.37", "O -2.23 -3.47 0.30", "O -3.40 0.48 2.32", "O 0.77 1.88 -3.63", "Ti 2.16 0.47 -3.63", "Sr 2.13 3.25 -1.72", "O -2.08 -0.96 -3.67", "Ti -0.62 -2.32 -3.64", "O 0.71 -0.90 4.21", "O 0.90 4.29 0.35", "Sr -3.41 -2.28 -1.73"]}, "warnings_in_any_run_including_those_set_aside": {"cutoff_below_recommended": "The cutoff of 420 eV is below the recommended 500 eV.", "changed_orbitals": "An atom's p, d or f electrons moved to other orbitals or atoms between two SCF runs.", "neb_end_point": "The last end point is at least 0.006 eV higher than another geometry on the same side of the energy maximum, so the barrier from this end point is underestimated.", "barrier_in_doubt": "The path is highest at an end point, so it has no barrier, to the accuracy of force_tolerance.", "lost_moment": "An atom or the cell lost its initial magnetic moment."}, "run_times": ["a first look at one charge, with several r²SCAN relaxations side by side, in our DFT code (81 atoms): 310 s on 16 vCPUs (AMD EPYC).", "a stretch of the search, which is many r²SCAN relaxations and elastic bands, in our DFT code, 12 runs (81 to 271 atoms): 4,413 to 9,146 s each on 16 vCPUs (AMD EPYC).", "r²SCAN single point, in our DFT code, 2 runs (81 atoms): 17 to 28 s each on 16 vCPUs (AMD EPYC).", "r²SCAN single point, at the higher cutoff and on the finer mesh, in our DFT code, 7 runs (271 atoms): 348 to 447 s each on 16 vCPUs (AMD EPYC).", "relaxations in r²SCAN and then in HSE06, in our DFT code, 3 runs (81 atoms): 80 to 119 s each on 16 vCPUs (AMD EPYC).", "elastic bands in r²SCAN and then in HSE06, with their ends' relaxations, in our DFT code, 4 runs (81 atoms): 444 to 1,034 s each on 16 vCPUs (AMD EPYC).", "HSE06 single point, in our DFT code (81 atoms): 56 s on 16 vCPUs (AMD EPYC).", "r²SCAN single points that test a closed shell against spin-polarised states, in our DFT code (271 atoms): 667 s on 16 vCPUs (AMD EPYC).", "r²SCAN and HSE06 single points that test a closed shell against spin-polarised states, in our DFT code, 2 runs (81 atoms): 184 to 192 s each on 16 vCPUs (AMD EPYC)."]}